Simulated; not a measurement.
{"formula": "MgSnSb", "space_group": "Cm", "property": "Mössbauer parameters", "of": {"nucleus": "121Sb"}, "method": {"name": "r²SCAN+rVV10", "program": "dft", "known_error": "In our tests its isomer shifts missed 16 measured ones by 0.5 mm/s on average, and its quadrupole couplings missed 83 measured ones of various elements, three of them Sb's, by 10% in the median."}, "notes": ["The parameters are for atoms at rest. Velocities are for the γ ray of 37.13 keV. The coupling is eQVzz, for the ground level's tabulated quadrupole moment Q of −543 mb (Stone, IAEA, INDC(NDS)-0833, 2021). A site's number counts its element's sites in the structure's order.", "The isomer shift is against InSb, from the density at the nucleus by a straight line that is fitted to the measured shifts of 16 sites. In our tests that line put InSb itself at +0.47 mm/s, and not at zero. How well it ranks similar crystals hasn't been tested.", "Spin–orbit coupling is left out, which can move the gradients at and beside Sn and Sb. In our tests it moved some heavy elements' by next to nothing, and Bi's in Bi₂Se₃ by over half."], "caution": "The crystal's structure or ground state is in some doubt; see the notes after the results.", "structure": {"cell": {"a": 8.033, "b": 4.873, "c": 9.88, "beta": 98.04}, "sites": [["Mg", "2a", 0, 0, 0], ["Mg", "2a", 0.4587, 0, 0.7641], ["Sn", "2a", 0.4612, 0, 0.3377], ["Sn", "2a", 0.8148, 0, 0.4288], ["Sb", "2a", 0.3523, 0, 0.0537], ["Sb", "2a", 0.7936, 0, 0.7127]], "relaxed_in": "r²SCAN+rVV10", "starting_structure": "a calculated one from the Alexandria database"}, "values": {"sites": {"Sb1": {"isomer_shift_mm_per_s": 0.78, "quadrupole_coupling_mm_per_s": -12.61, "Vzz_1e21_V_per_m2": 28.8, "asymmetry": 0.12, "Vzz_axis": "towards a neighbouring Sn"}, "Sb2": {"isomer_shift_mm_per_s": 0.8, "quadrupole_coupling_mm_per_s": -12.5, "Vzz_1e21_V_per_m2": 28.5, "asymmetry": 0.13, "Vzz_axis": "along c (towards a neighbouring Sn)"}}, "mean_isomer_shift_mm_per_s": 0.79}, "ground_state": {"method": "r²SCAN+rVV10", "program": "dft", "energy_above_hull_meV_per_atom": 77, "magnetic_order": "none"}, "notes_on_the_results": {"notes": ["By Löwdin's projections, Sb1's valence shell holds 1.75 s and 4.43 p electrons, of which the p orbital along the axis of Vzz holds 1.18 electrons, and the two across it 1.63 each on average; Sb2's valence shell holds 1.75 s and 4.45 p electrons, of which the p orbital along the axis of Vzz holds 1.18 electrons, and the two across it 1.63 each on average. These counts move charge from anions to cations, so they compare only between sites with like neighbours, and to about 0.03 electron. In our tests such counts followed large changes of a gradient, but not always those of about 10%. In a few test crystals an s electron was worth about −19 mm/s of shift, and a p electron +1.", "The remaining notes are on the crystal's structure and ground state.", "The crystal's relaxation began in space group P1 with 6 atoms in the primitive cell, and ended within 0.03 Å of the higher symmetry of space group Cm.", "The ground state's bands, in r²SCAN+rVV10, touch or overlap only slightly, and that functional can close a real gap."]}, "run_times": {"this_property": ["r²SCAN+rVV10 single point with electric field gradients, 2 runs (6 atoms): 32 s (1,092 k-points) and 53 s (2,142 k-points) on 16 vCPUs (AMD EPYC).", "r²SCAN+rVV10 single point (6 atoms, 480 k-points): 18 s on 16 vCPUs (AMD EPYC).", "Together these used 27 vCPU-minutes."]}}